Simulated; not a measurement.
{"material": "amorphous Ti₀.₇Nb₀.₃O₁.₈₄N₀.₂ on GaN", "family": "amorphous insulators on GaN and silicon carbide", "design": {"channel": "GaN", "host": "Ti", "guest": "Nb", "share": 0.3, "nitrogen": 0.1}, "what": "one periodic stack of amorphous Ti₀.₇Nb₀.₃O₁.₈₄N₀.₂ and GaN(0001), with two interfaces", "formula": "Ga120Nb11Ti26H18N129O75", "method": "Quenched from the melt with the learned potential PET-MAD, and partly relaxed in r²SCAN with the channel's inner planes held. The barriers use this stack's line-up, HSE06 edges for the channel, and dielectric-dependent PBE0 edges for the vibrating glass. The channel is two mirrored halves, whose backs are capped with hydrogen and face each other across a gap.", "check_against_measurements": {"summary": "Barriers for holes were compared with 18 photoemission values from three groups, mostly of simple oxides on GaN. A change of insulator within one group's values was 0.63 eV off, against 1.03 eV for predicting no change, but among the metal oxides alone it was hardly better than predicting no change. Barriers for electrons failed the same check (1.6 eV off, no better than no change), and oxynitrides, the interface's own dipole and the other properties are unchecked.", "properties": {"barrier for holes": {"bar": "missed, with an error in a change of 0.63 eV, where 0.5 was allowed and predicting no change gives 1.03", "least_change_taken_as_resolved": "0.65 eV"}}, "failed": {"barrier for electrons": "an error in a change of 1.63 eV, against a bar of 0.50 and 1.60 for predicting no change"}}, "known_limit": "Against 12 measured cases on GaN and SiC, ten of this method's conduction edges were within about 0.8 eV, as often high as low. MgO's was about 3 eV too low, and that of an oxide of Al and Ti 1.5 eV too high. So a change in the barrier for electrons between insulators was no better than predicting none.", "caveats": ["By our own rule, a cell is partly crystallised if its cations' strongest Bragg peak is over half a perfect crystal's. Glassy ones have 0.15 to 0.4 of it, and some lie between.", "The hybrid's gaps of these glasses can miss those of real films by about 2 eV either way. Silica's is 9.9 eV against a measured 8.9 (Afanas'ev and Stesmans, 2000), and MgO's barriers on GaN are 2.3 eV for holes and 0.1 for electrons, against a measured 1.2 and 2.8 (Supardan and colleagues, 2019)."], "against_photoemission": "This very pair wasn't compared. In the check's TiO₂ on GaN, the insulator's conduction edge over the channel's valence edge is 0.53 eV above one group's measured value, and the barrier for holes is 0.34 eV above one group's measured value. Nitrogen moves the valence edge, and this design may miss by another amount.", "quench_ps": 13.8, "partly_crystallised": false, "strongest_bragg_peak_of_the_cations": 0.278, "barriers_ev": {"electrons": 0.667, "holes": 0.278}, "r2scan_gap_at_one_k_point_ev": 2.376, "largest_force_left_ev_angstrom": 0.143, "structure_from_learned_potential": {"lattice_angstrom": [[9.567, 5.524, 0.0], [-9.567, 5.524, 0.0], [0.0, 0.0, 47.367]], "sites_fractional": [["Ga", 0.9965, 0.5037, 0.5915], ["Ga", 0.1668, 0.8425, 0.5921], ["Ga", 0.9945, 0.0031, 0.5928], ["Ga", 0.1627, 0.3394, 0.5916], ["Ga", 0.3378, 0.6774, 0.594], ["Ga", 0.3301, 0.175, 0.5938], ["Ga", 0.4996, 0.5045, 0.5941], ["Ga", 0.6652, 0.8423, 0.5937], ["Ga", 0.4975, 0.0094, 0.5898], ["Ga", 0.6647, 0.3396, 0.591], ["Ga", 0.8306, 0.6712, 0.5907], ["Ga", 0.83, 0.1745, 0.5895], ["N", 0.1676, 0.6727, 0.5805], ["N", 0.3303, 0.0093, 0.5777], ["N", 0.1619, 0.1708, 0.5793], ["N", 0.3327, 0.5068, 0.5805], ["N", 0.5, 0.8415, 0.5786], ["N", 0.4963, 0.3381, 0.5787], ["N", 0.6629, 0.6734, 0.5797], ["N", 0.8312, 0.0057, 0.5787], ["N", 0.6639, 0.1738, 0.5767], ["N", 0.832, 0.5049, 0.5775], ["N", 0.9984, 0.8394, 0.5789], ["N", 0.9996, 0.34, 0.5775], ["Ga", 0.1674, 0.6677, 0.5382], ["Ga", 0.3329, 0.0017, 0.5372], ["Ga", 0.1663, 0.1667, 0.5379], ["Ga", 0.3338, 0.5012, 0.5383], ["Ga", 0.5004, 0.8342, 0.5376], ["Ga", 0.499, 0.3335, 0.5378], ["Ga", 0.6655, 0.6673, 0.5381], ["Ga", 0.833, 0.0, 0.5376], ["Ga", 0.6661, 0.1677, 0.5365], ["Ga", 0.8331, 0.5001, 0.537], ["Ga", 0.0002, 0.8344, 0.5376], ["Ga", 0.0003, 0.3342, 0.5369], ["N", 0.0, 0.5, 0.524], ["N", 0.1667, 0.8333, 0.524], ["N", 0.0, 0.0, 0.524], ["N", 0.1667, 0.3333, 0.524], ["N", 0.3333, 0.6667, 0.524], ["N", 0.3333, 0.1667, 0.524], ["N", 0.5, 0.5, 0.524], ["N", 0.6667, 0.8333, 0.524], ["N", 0.5, 0.0, 0.524], ["N", 0.6667, 0.3333, 0.524], ["N", 0.8333, 0.6667, 0.524], ["N", 0.8333, 0.1667, 0.524], ["Ga", 0.0, 0.5, 0.4827], ["Ga", 0.1667, 0.8333, 0.4827], ["Ga", 0.0, 0.0, 0.4827], ["Ga", 0.1667, 0.3333, 0.4827], ["Ga", 0.3333, 0.6667, 0.4827], ["Ga", 0.3333, 0.1667, 0.4827], ["Ga", 0.5, 0.5, 0.4827], ["Ga", 0.6667, 0.8333, 0.4827], ["Ga", 0.5, 0.0, 0.4827], ["Ga", 0.6667, 0.3333, 0.4827], ["Ga", 0.8333, 0.6667, 0.4827], ["Ga", 0.8333, 0.1667, 0.4827], ["N", 0.1667, 0.6667, 0.4692], ["N", 0.3333, 1.0, 0.4692], ["N", 0.1667, 0.1667, 0.4692], ["N", 0.3333, 0.5, 0.4692], ["N", 0.5, 0.8333, 0.4692], ["N", 0.5, 0.3333, 0.4692], ["N", 0.6667, 0.6667, 0.4692], ["N", 0.8333, 1.0, 0.4692], ["N", 0.6667, 0.1667, 0.4692], ["N", 0.8333, 0.5, 0.4692], ["N", 0.0, 0.8333, 0.4692], ["N", 1.0, 0.3333, 0.4692], ["Ga", 0.1667, 0.6667, 0.4279], ["Ga", 0.3333, 1.0, 0.4279], ["Ga", 0.1667, 0.1667, 0.4279], ["Ga", 0.3333, 0.5, 0.4279], ["Ga", 0.5, 0.8333, 0.4279], ["Ga", 0.5, 0.3333, 0.4279], ["Ga", 0.6667, 0.6667, 0.4279], ["Ga", 0.8333, 1.0, 0.4279], ["Ga", 0.6667, 0.1667, 0.4279], ["Ga", 0.8333, 0.5, 0.4279], ["Ga", 0.0, 0.8333, 0.4279], ["Ga", 1.0, 0.3333, 0.4279], ["N", 0.0, 0.5, 0.4143], ["N", 0.1667, 0.8333, 0.4143], ["N", 0.0, 0.0, 0.4143], ["N", 0.1667, 0.3333, 0.4143], ["N", 0.3333, 0.6667, 0.4143], ["N", 0.3333, 0.1667, 0.4143], ["N", 0.5, 0.5, 0.4143], ["N", 0.6667, 0.8333, 0.4143], ["N", 0.5, 0.0, 0.4143], ["N", 0.6667, 0.3333, 0.4143], ["N", 0.8333, 0.6667, 0.4143], ["N", 0.8333, 0.1667, 0.4143], ["Ga", 0.0, 0.5, 0.373], ["Ga", 0.1667, 0.8333, 0.373], ["Ga", 0.0, 0.0, 0.373], ["Ga", 0.1667, 0.3333, 0.373], ["Ga", 0.3333, 0.6667, 0.373], ["Ga", 0.3333, 0.1667, 0.373], ["Ga", 0.5, 0.5, 0.373], ["Ga", 0.6667, 0.8333, 0.373], ["Ga", 0.5, 0.0, 0.373], ["Ga", 0.6667, 0.3333, 0.373], ["Ga", 0.8333, 0.6667, 0.373], ["Ga", 0.8333, 0.1667, 0.373], ["N", 0.1667, 0.6667, 0.3595], ["N", 0.3333, 1.0, 0.3595], ["N", 0.1667, 0.1667, 0.3595], ["N", 0.3333, 0.5, 0.3595], ["N", 0.5, 0.8333, 0.3595], ["N", 0.5, 0.3333, 0.3595], ["N", 0.6667, 0.6667, 0.3595], ["N", 0.8333, 1.0, 0.3595], ["N", 0.6667, 0.1667, 0.3595], ["N", 0.8333, 0.5, 0.3595], ["N", 0.0, 0.8333, 0.3595], ["N", 1.0, 0.3333, 0.3595], ["H", 0.3333, 1.0, 0.338], ["H", 0.1667, 0.1667, 0.338], ["H", 0.3333, 0.5, 0.338], ["H", 0.5, 0.8333, 0.338], ["H", 0.6667, 0.6667, 0.338], ["H", 0.6667, 0.1667, 0.338], ["H", 0.8333, 0.5, 0.338], ["H", 0.0, 0.8333, 0.338], ["H", 1.0, 0.3333, 0.338], ["Ga", 0.0001, 0.5003, 0.0029], ["Ga", 0.1685, 0.835, 0.0007], ["Ga", 0.9989, 0.9978, 0.0009], ["Ga", 0.1672, 0.3335, 0.0023], ["Ga", 0.335, 0.6636, 1.0], ["Ga", 0.3354, 0.1647, 0.001], ["Ga", 0.5003, 0.4983, 0.0005], ["Ga", 0.6686, 0.8332, 0.0007], ["Ga", 0.5001, 0.9972, 0.9992], ["Ga", 0.6689, 0.338, 0.9978], ["Ga", 0.833, 0.667, 0.9991], ["Ga", 0.8373, 0.1674, 0.0003], ["N", 0.1701, 0.6689, 0.0136], ["N", 0.3374, 0.0005, 0.0139], ["N", 0.1668, 0.1649, 0.0137], ["N", 0.335, 0.4986, 0.0145], ["N", 0.5009, 0.8321, 0.0138], ["N", 0.5015, 0.3317, 0.0136], ["N", 0.6662, 0.6654, 0.0135], ["N", 0.8333, 0.999, 0.0141], ["N", 0.6678, 0.1687, 0.0111], ["N", 0.8333, 0.5017, 0.0134], ["N", 0.9986, 0.8307, 0.0137], ["N", 0.0015, 0.3335, 0.015], ["Ga", 0.1679, 0.6676, 0.0549], ["Ga", 0.3343, 0.0002, 0.0549], ["Ga", 0.1667, 0.1662, 0.055], ["Ga", 0.3341, 0.5003, 0.0553], ["Ga", 0.5002, 0.8332, 0.0548], ["Ga", 0.5007, 0.3332, 0.0547], ["Ga", 0.6668, 0.6665, 0.0547], ["Ga", 0.8332, 0.9998, 0.0551], ["Ga", 0.6666, 0.1673, 0.0538], ["Ga", 0.8325, 0.5003, 0.0547], ["Ga", 0.9994, 0.8325, 0.0548], ["Ga", 0.0001, 0.333, 0.0556], ["N", 0.0, 0.5, 0.0683], ["N", 0.1667, 0.8333, 0.0683], ["N", 0.0, 0.0, 0.0683], ["N", 0.1667, 0.3333, 0.0683], ["N", 0.3333, 0.6667, 0.0683], ["N", 0.3333, 0.1667, 0.0683], ["N", 0.5, 0.5, 0.0683], ["N", 0.6667, 0.8333, 0.0683], ["N", 0.5, 0.0, 0.0683], ["N", 0.6667, 0.3333, 0.0683], ["N", 0.8333, 0.6667, 0.0683], ["N", 0.8333, 0.1667, 0.0683], ["Ga", 0.0, 0.5, 0.1097], ["Ga", 0.1667, 0.8333, 0.1097], ["Ga", 0.0, 0.0, 0.1097], ["Ga", 0.1667, 0.3333, 0.1097], ["Ga", 0.3333, 0.6667, 0.1097], ["Ga", 0.3333, 0.1667, 0.1097], ["Ga", 0.5, 0.5, 0.1097], ["Ga", 0.6667, 0.8333, 0.1097], ["Ga", 0.5, 0.0, 0.1097], ["Ga", 0.6667, 0.3333, 0.1097], ["Ga", 0.8333, 0.6667, 0.1097], ["Ga", 0.8333, 0.1667, 0.1097], ["N", 0.1667, 0.6667, 0.1232], ["N", 0.3333, 1.0, 0.1232], ["N", 0.1667, 0.1667, 0.1232], ["N", 0.3333, 0.5, 0.1232], ["N", 0.5, 0.8333, 0.1232], ["N", 0.5, 0.3333, 0.1232], ["N", 0.6667, 0.6667, 0.1232], ["N", 0.8333, 1.0, 0.1232], ["N", 0.6667, 0.1667, 0.1232], ["N", 0.8333, 0.5, 0.1232], ["N", 0.0, 0.8333, 0.1232], ["N", 1.0, 0.3333, 0.1232], ["Ga", 0.1667, 0.6667, 0.1645], ["Ga", 0.3333, 1.0, 0.1645], ["Ga", 0.1667, 0.1667, 0.1645], ["Ga", 0.3333, 0.5, 0.1645], ["Ga", 0.5, 0.8333, 0.1645], ["Ga", 0.5, 0.3333, 0.1645], ["Ga", 0.6667, 0.6667, 0.1645], ["Ga", 0.8333, 1.0, 0.1645], ["Ga", 0.6667, 0.1667, 0.1645], ["Ga", 0.8333, 0.5, 0.1645], ["Ga", 0.0, 0.8333, 0.1645], ["Ga", 1.0, 0.3333, 0.1645], ["N", 0.0, 0.5, 0.178], ["N", 0.1667, 0.8333, 0.178], ["N", 0.0, 0.0, 0.178], ["N", 0.1667, 0.3333, 0.178], ["N", 0.3333, 0.6667, 0.178], ["N", 0.3333, 0.1667, 0.178], ["N", 0.5, 0.5, 0.178], ["N", 0.6667, 0.8333, 0.178], ["N", 0.5, 0.0, 0.178], ["N", 0.6667, 0.3333, 0.178], ["N", 0.8333, 0.6667, 0.178], ["N", 0.8333, 0.1667, 0.178], ["Ga", 0.0, 0.5, 0.2193], ["Ga", 0.1667, 0.8333, 0.2193], ["Ga", 0.0, 0.0, 0.2193], ["Ga", 0.1667, 0.3333, 0.2193], ["Ga", 0.3333, 0.6667, 0.2193], ["Ga", 0.3333, 0.1667, 0.2193], ["Ga", 0.5, 0.5, 0.2193], ["Ga", 0.6667, 0.8333, 0.2193], ["Ga", 0.5, 0.0, 0.2193], ["Ga", 0.6667, 0.3333, 0.2193], ["Ga", 0.8333, 0.6667, 0.2193], ["Ga", 0.8333, 0.1667, 0.2193], ["N", 0.1667, 0.6667, 0.2328], ["N", 0.3333, 1.0, 0.2328], ["N", 0.1667, 0.1667, 0.2328], ["N", 0.3333, 0.5, 0.2328], ["N", 0.5, 0.8333, 0.2328], ["N", 0.5, 0.3333, 0.2328], ["N", 0.6667, 0.6667, 0.2328], ["N", 0.8333, 1.0, 0.2328], ["N", 0.6667, 0.1667, 0.2328], ["N", 0.8333, 0.5, 0.2328], ["N", 0.0, 0.8333, 0.2328], ["N", 1.0, 0.3333, 0.2328], ["H", 0.3333, 1.0, 0.2544], ["H", 0.1667, 0.1667, 0.2544], ["H", 0.3333, 0.5, 0.2544], ["H", 0.5, 0.8333, 0.2544], ["H", 0.6667, 0.6667, 0.2544], ["H", 0.6667, 0.1667, 0.2544], ["H", 0.8333, 0.5, 0.2544], ["H", 0.0, 0.8333, 0.2544], ["H", 1.0, 0.3333, 0.2544], ["O", 0.4376, 0.2049, 0.8768], ["O", 0.7378, 0.4782, 0.7929], ["O", 0.2589, 0.8084, 0.8723], ["Ti", 0.3447, 0.0237, 0.8711], ["Nb", 0.4941, 0.8089, 0.9437], ["Ti", 0.6697, 0.7225, 0.876], ["O", 0.9859, 0.2241, 0.7472], ["O", 0.7197, 0.2391, 0.7271], ["Ti", 0.3925, 0.7075, 0.7315], ["O", 0.6561, 0.0201, 0.6711], ["N", 0.5508, 0.6724, 0.7356], ["O", 0.2833, 0.922, 0.7795], ["Nb", 0.4499, 0.0732, 0.7678], ["Nb", 0.9118, 0.477, 0.801], ["N", 0.857, 0.3034, 0.7848], ["O", 0.8701, 0.4642, 0.8391], ["O", 0.8394, 0.6588, 0.6288], ["Ti", 0.5032, 0.4898, 0.7477], ["O", 0.9966, 0.6627, 0.6738], ["O", 0.6963, 0.7138, 0.9153], ["O", 0.901, 0.5142, 0.7219], ["O", 0.1769, 0.6672, 0.9213], ["O", 0.8635, 0.0033, 0.9157], ["N", 0.1454, 0.8124, 0.7227], ["Ti", 0.8068, 0.543, 0.8667], ["O", 0.7005, 0.4865, 0.6776], ["O", 0.2272, 0.0175, 0.8427], ["Nb", 0.1411, 0.5039, 0.9406], ["Nb", 0.6621, 0.1765, 0.6536], ["Nb", 0.7328, 0.8242, 0.7212], ["O", 0.6739, 0.8707, 0.6324], ["O", 0.4977, 0.046, 0.6281], ["O", 0.6222, 0.4307, 0.8447], ["Ti", 0.6633, 0.5122, 0.9395], ["N", 0.3439, 0.6476, 0.9596], ["O", 0.2582, 0.9755, 0.9079], ["Ti", 0.1845, 0.7448, 0.7597], ["Ti", 0.0459, 0.9216, 0.7138], ["Ti", 0.8543, 0.5413, 0.6509], ["N", 0.2261, 0.0274, 0.6863], ["O", 0.4026, 0.3874, 0.9115], ["O", 0.6786, 0.3857, 0.9598], ["Ti", 0.1672, 0.9954, 0.9394], ["O", 0.3765, 0.8997, 0.6742], ["Nb", 0.9904, 0.174, 0.9337], ["O", 0.6616, 0.8105, 0.6826], ["O", 0.637, 0.8565, 0.8607], ["O", 0.1369, 0.1272, 0.7903], ["O", 0.1748, 0.876, 0.9632], ["O", 0.177, 0.2439, 0.685], ["N", 0.312, 0.1871, 0.6346], ["O", 0.3264, 0.1661, 0.9612], ["O", 0.8079, 0.2009, 0.6271], ["Ti", 0.3243, 0.0247, 0.65], ["O", 0.512, 0.5694, 0.8697], ["O", 0.8783, 0.7995, 0.7344], ["O", 0.4673, 0.799, 0.9044], ["Ti", 0.824, 0.9748, 0.6604], ["O", 0.4934, 0.4734, 0.9611], ["O", 0.3782, 0.6844, 0.8344], ["O", 0.8135, 0.3356, 0.6734], ["O", 0.3873, 0.7145, 0.6322], ["O", 0.5026, 0.4868, 0.6327], ["Ti", 0.1473, 0.251, 0.7621], ["O", 0.0847, 0.4721, 0.6818], ["Ti", 0.125, 0.7655, 0.9001], ["Ti", 0.851, 0.8455, 0.9347], ["Ti", 0.569, 0.4097, 0.808], ["Nb", 0.4954, 0.8144, 0.6628], ["O", 0.0217, 0.6463, 0.7752], ["O", 0.4871, 0.9983, 0.854], ["O", 0.6257, 0.4378, 0.7357], ["O", 0.5097, 0.5084, 0.7854], ["O", 0.0027, 0.845, 0.9188], ["O", 0.4226, 0.8835, 0.7327], ["Ti", 0.0632, 0.6047, 0.7029], ["Ti", 0.9844, 0.3457, 0.6559], ["O", 0.1113, 0.5437, 0.8126], ["O", 0.1609, 0.1635, 0.9245], ["O", 0.3197, 0.339, 0.7403], ["O", 0.6659, 0.8356, 0.961], ["O", 0.1971, 0.8874, 0.6296], ["Ti", 0.2904, 0.2117, 0.7072], ["O", 0.2122, 0.4, 0.7848], ["O", 0.8785, 0.1739, 0.963], ["O", 0.5178, 0.1916, 0.6719], ["O", 0.7512, 0.9794, 0.7383], ["O", 0.6088, 0.0616, 0.7738], ["O", 0.9802, 0.0135, 0.6327], ["O", 0.9125, 0.9265, 0.6886], ["O", 0.3562, 0.324, 0.8305], ["Ti", 0.1392, 0.1783, 0.6497], ["O", 0.3271, 0.6953, 0.774], ["O", 0.404, 0.1175, 0.7315], ["O", 0.9743, 0.483, 0.6304], ["O", 0.994, 0.9901, 0.9616], ["O", 0.8056, 0.6717, 0.9598], ["Nb", 0.2807, 0.1553, 0.8148], ["O", 0.6648, 0.3522, 0.6303], ["Ti", 0.2738, 0.5711, 0.8035], ["Ti", 0.3223, 0.9494, 0.7079], ["Nb", 0.4502, 0.8197, 0.8627], ["O", 0.3986, 0.6905, 0.6918], ["O", 0.1276, 0.3225, 0.6311], ["Ti", 0.7272, 0.4009, 0.7108], ["O", 0.9352, 0.1623, 0.668], ["O", 0.0058, 0.4894, 0.9642], ["O", 0.49, 0.9587, 0.9605], ["O", 0.9741, 0.6282, 0.8849], ["O", 0.8035, 0.7026, 0.8581], ["O", 0.1259, 0.0816, 0.7331], ["O", 0.1961, 0.6135, 0.7309], ["Nb", 0.7952, 0.1775, 0.7545], ["Ti", 0.3212, 0.3153, 0.9434], ["N", 0.6793, 0.4694, 0.8995], ["Ti", 0.5119, 0.3985, 0.8795], ["Ti", 0.5207, 0.3713, 0.6561], ["O", 0.4382, 0.3605, 0.6901], ["N", 0.4577, 0.2112, 0.7939], ["O", 0.1825, 0.3487, 0.9621], ["N", 0.048, 0.3496, 0.9161]]}, "structure_after_r2scan": {"lattice_angstrom": [[9.567, 5.524, 0.0], [-9.567, 5.524, 0.0], [0.0, 0.0, 47.367]], "sites_fractional": [["Ga", 0.9977, 0.4998, 0.5917], ["Ga", 0.1678, 0.838, 0.592], ["Ga", 0.9958, 0.9998, 0.5925], ["Ga", 0.1638, 0.3356, 0.5917], ["Ga", 0.3393, 0.6731, 0.5939], ["Ga", 0.3319, 0.1707, 0.5938], ["Ga", 0.501, 0.5004, 0.5945], ["Ga", 0.6669, 0.8384, 0.5934], ["Ga", 0.4991, 0.0056, 0.5895], ["Ga", 0.666, 0.3361, 0.5913], ["Ga", 0.8321, 0.6673, 0.5913], ["Ga", 0.8312, 0.1708, 0.5894], ["N", 0.1689, 0.6688, 0.5804], ["N", 0.3317, 0.0054, 0.5778], ["N", 0.1637, 0.1677, 0.5793], ["N", 0.3343, 0.5029, 0.5805], ["N", 0.5016, 0.8381, 0.5786], ["N", 0.4981, 0.335, 0.5789], ["N", 0.6645, 0.6694, 0.5798], ["N", 0.8326, 0.0026, 0.5786], ["N", 0.6653, 0.171, 0.5768], ["N", 0.8333, 0.5015, 0.5778], ["N", 0.9995, 0.8358, 0.579], ["N", 0.0007, 0.3367, 0.5776], ["Ga", 0.1675, 0.667, 0.5383], ["Ga", 0.333, 0.0014, 0.5372], ["Ga", 0.1666, 0.1665, 0.5379], ["Ga", 0.3341, 0.5006, 0.5384], ["Ga", 0.5005, 0.8338, 0.5376], ["Ga", 0.4993, 0.3333, 0.5379], ["Ga", 0.6658, 0.6667, 0.5382], ["Ga", 0.8332, 0.9997, 0.5375], ["Ga", 0.6663, 0.1676, 0.5365], ["Ga", 0.8332, 0.4998, 0.5372], ["Ga", 0.0001, 0.8339, 0.5377], ["Ga", 0.0005, 0.3341, 0.5369], ["N", 0.0, 0.5, 0.524], ["N", 0.1667, 0.8333, 0.524], ["N", 0.0, 0.0, 0.524], ["N", 0.1667, 0.3333, 0.524], ["N", 0.3333, 0.6667, 0.524], ["N", 0.3333, 0.1667, 0.524], ["N", 0.5, 0.5, 0.524], ["N", 0.6667, 0.8333, 0.524], ["N", 0.5, 0.0, 0.524], ["N", 0.6667, 0.3333, 0.524], ["N", 0.8333, 0.6667, 0.524], ["N", 0.8333, 0.1667, 0.524], ["Ga", 0.0, 0.5, 0.4827], ["Ga", 0.1667, 0.8333, 0.4827], ["Ga", 0.0, 0.0, 0.4827], ["Ga", 0.1667, 0.3333, 0.4827], ["Ga", 0.3333, 0.6667, 0.4827], ["Ga", 0.3333, 0.1667, 0.4827], ["Ga", 0.5, 0.5, 0.4827], ["Ga", 0.6667, 0.8333, 0.4827], ["Ga", 0.5, 0.0, 0.4827], ["Ga", 0.6667, 0.3333, 0.4827], ["Ga", 0.8333, 0.6667, 0.4827], ["Ga", 0.8333, 0.1667, 0.4827], ["N", 0.1667, 0.6667, 0.4692], ["N", 0.3333, 1.0, 0.4692], ["N", 0.1667, 0.1667, 0.4692], ["N", 0.3333, 0.5, 0.4692], ["N", 0.5, 0.8333, 0.4692], ["N", 0.5, 0.3333, 0.4692], ["N", 0.6667, 0.6667, 0.4692], ["N", 0.8333, 1.0, 0.4692], ["N", 0.6667, 0.1667, 0.4692], ["N", 0.8333, 0.5, 0.4692], ["N", 0.0, 0.8333, 0.4692], ["N", 1.0, 0.3333, 0.4692], ["Ga", 0.1667, 0.6667, 0.4279], ["Ga", 0.3333, 1.0, 0.4279], ["Ga", 0.1667, 0.1667, 0.4279], ["Ga", 0.3333, 0.5, 0.4279], ["Ga", 0.5, 0.8333, 0.4279], ["Ga", 0.5, 0.3333, 0.4279], ["Ga", 0.6667, 0.6667, 0.4279], ["Ga", 0.8333, 1.0, 0.4279], ["Ga", 0.6667, 0.1667, 0.4279], ["Ga", 0.8333, 0.5, 0.4279], ["Ga", 0.0, 0.8333, 0.4279], ["Ga", 1.0, 0.3333, 0.4279], ["N", 0.0, 0.5, 0.4143], ["N", 0.1667, 0.8333, 0.4143], ["N", 0.0, 0.0, 0.4143], ["N", 0.1667, 0.3333, 0.4143], ["N", 0.3333, 0.6667, 0.4143], ["N", 0.3333, 0.1667, 0.4143], ["N", 0.5, 0.5, 0.4143], ["N", 0.6667, 0.8333, 0.4143], ["N", 0.5, 0.0, 0.4143], ["N", 0.6667, 0.3333, 0.4143], ["N", 0.8333, 0.6667, 0.4143], ["N", 0.8333, 0.1667, 0.4143], ["Ga", 0.0, 0.5, 0.373], ["Ga", 0.1667, 0.8333, 0.373], ["Ga", 0.0, 0.0, 0.373], ["Ga", 0.1667, 0.3333, 0.373], ["Ga", 0.3333, 0.6667, 0.373], ["Ga", 0.3333, 0.1667, 0.373], ["Ga", 0.5, 0.5, 0.373], ["Ga", 0.6667, 0.8333, 0.373], ["Ga", 0.5, 0.0, 0.373], ["Ga", 0.6667, 0.3333, 0.373], ["Ga", 0.8333, 0.6667, 0.373], ["Ga", 0.8333, 0.1667, 0.373], ["N", 0.1667, 0.6667, 0.3595], ["N", 0.3333, 1.0, 0.3595], ["N", 0.1667, 0.1667, 0.3595], ["N", 0.3333, 0.5, 0.3595], ["N", 0.5, 0.8333, 0.3595], ["N", 0.5, 0.3333, 0.3595], ["N", 0.6667, 0.6667, 0.3595], ["N", 0.8333, 1.0, 0.3595], ["N", 0.6667, 0.1667, 0.3595], ["N", 0.8333, 0.5, 0.3595], ["N", 0.0, 0.8333, 0.3595], ["N", 1.0, 0.3333, 0.3595], ["H", 0.3333, 1.0, 0.338], ["H", 0.1667, 0.1667, 0.338], ["H", 0.3333, 0.5, 0.338], ["H", 0.5, 0.8333, 0.338], ["H", 0.6667, 0.6667, 0.338], ["H", 0.6667, 0.1667, 0.338], ["H", 0.8333, 0.5, 0.338], ["H", 0.0, 0.8333, 0.338], ["H", 1.0, 0.3333, 0.338], ["Ga", 0.9994, 0.4969, 0.0028], ["Ga", 0.1681, 0.8332, 0.0005], ["Ga", 0.9995, 0.9955, 0.0004], ["Ga", 0.1673, 0.331, 0.002], ["Ga", 0.3334, 0.6607, 0.9997], ["Ga", 0.3354, 0.1625, 0.0021], ["Ga", 0.4995, 0.4973, 0.0009], ["Ga", 0.6687, 0.8307, 0.0005], ["Ga", 0.5002, 0.995, 0.9987], ["Ga", 0.6677, 0.3355, 0.9976], ["Ga", 0.8307, 0.6634, 0.9984], ["Ga", 0.8384, 0.1656, 0.9998], ["N", 0.1688, 0.6665, 0.0134], ["N", 0.3376, 0.9977, 0.014], ["N", 0.1664, 0.1625, 0.0139], ["N", 0.3337, 0.4968, 0.0146], ["N", 0.5006, 0.8297, 0.0135], ["N", 0.5019, 0.3305, 0.0139], ["N", 0.6663, 0.6637, 0.0137], ["N", 0.8339, 0.9968, 0.0138], ["N", 0.6684, 0.1667, 0.0109], ["N", 0.8325, 0.4992, 0.0131], ["N", 0.9977, 0.828, 0.0133], ["N", 0.0016, 0.3306, 0.0151], ["Ga", 0.1677, 0.6673, 0.0547], ["Ga", 0.3344, 0.9996, 0.055], ["Ga", 0.1662, 0.166, 0.0551], ["Ga", 0.3337, 0.5001, 0.0552], ["Ga", 0.5001, 0.8329, 0.0545], ["Ga", 0.5009, 0.3333, 0.0548], ["Ga", 0.6669, 0.6665, 0.0547], ["Ga", 0.8333, 0.9995, 0.0548], ["Ga", 0.6667, 0.167, 0.0535], ["Ga", 0.8323, 0.5002, 0.0545], ["Ga", 0.999, 0.8321, 0.0545], ["Ga", 0.0001, 0.3325, 0.0556], ["N", 0.0, 0.5, 0.0683], ["N", 0.1667, 0.8333, 0.0683], ["N", 0.0, 0.0, 0.0683], ["N", 0.1667, 0.3333, 0.0683], ["N", 0.3333, 0.6667, 0.0683], ["N", 0.3333, 0.1667, 0.0683], ["N", 0.5, 0.5, 0.0683], ["N", 0.6667, 0.8333, 0.0683], ["N", 0.5, 0.0, 0.0683], ["N", 0.6667, 0.3333, 0.0683], ["N", 0.8333, 0.6667, 0.0683], ["N", 0.8333, 0.1667, 0.0683], ["Ga", 0.0, 0.5, 0.1097], ["Ga", 0.1667, 0.8333, 0.1097], ["Ga", 0.0, 0.0, 0.1097], ["Ga", 0.1667, 0.3333, 0.1097], ["Ga", 0.3333, 0.6667, 0.1097], ["Ga", 0.3333, 0.1667, 0.1097], ["Ga", 0.5, 0.5, 0.1097], ["Ga", 0.6667, 0.8333, 0.1097], ["Ga", 0.5, 0.0, 0.1097], ["Ga", 0.6667, 0.3333, 0.1097], ["Ga", 0.8333, 0.6667, 0.1097], ["Ga", 0.8333, 0.1667, 0.1097], ["N", 0.1667, 0.6667, 0.1232], ["N", 0.3333, 1.0, 0.1232], ["N", 0.1667, 0.1667, 0.1232], ["N", 0.3333, 0.5, 0.1232], ["N", 0.5, 0.8333, 0.1232], ["N", 0.5, 0.3333, 0.1232], ["N", 0.6667, 0.6667, 0.1232], ["N", 0.8333, 1.0, 0.1232], ["N", 0.6667, 0.1667, 0.1232], ["N", 0.8333, 0.5, 0.1232], ["N", 0.0, 0.8333, 0.1232], ["N", 1.0, 0.3333, 0.1232], ["Ga", 0.1667, 0.6667, 0.1645], ["Ga", 0.3333, 1.0, 0.1645], ["Ga", 0.1667, 0.1667, 0.1645], ["Ga", 0.3333, 0.5, 0.1645], ["Ga", 0.5, 0.8333, 0.1645], ["Ga", 0.5, 0.3333, 0.1645], ["Ga", 0.6667, 0.6667, 0.1645], ["Ga", 0.8333, 1.0, 0.1645], ["Ga", 0.6667, 0.1667, 0.1645], ["Ga", 0.8333, 0.5, 0.1645], ["Ga", 0.0, 0.8333, 0.1645], ["Ga", 1.0, 0.3333, 0.1645], ["N", 0.0, 0.5, 0.178], ["N", 0.1667, 0.8333, 0.178], ["N", 0.0, 0.0, 0.178], ["N", 0.1667, 0.3333, 0.178], ["N", 0.3333, 0.6667, 0.178], ["N", 0.3333, 0.1667, 0.178], ["N", 0.5, 0.5, 0.178], ["N", 0.6667, 0.8333, 0.178], ["N", 0.5, 0.0, 0.178], ["N", 0.6667, 0.3333, 0.178], ["N", 0.8333, 0.6667, 0.178], ["N", 0.8333, 0.1667, 0.178], ["Ga", 0.0, 0.5, 0.2193], ["Ga", 0.1667, 0.8333, 0.2193], ["Ga", 0.0, 0.0, 0.2193], ["Ga", 0.1667, 0.3333, 0.2193], ["Ga", 0.3333, 0.6667, 0.2193], ["Ga", 0.3333, 0.1667, 0.2193], ["Ga", 0.5, 0.5, 0.2193], ["Ga", 0.6667, 0.8333, 0.2193], ["Ga", 0.5, 0.0, 0.2193], ["Ga", 0.6667, 0.3333, 0.2193], ["Ga", 0.8333, 0.6667, 0.2193], ["Ga", 0.8333, 0.1667, 0.2193], ["N", 0.1667, 0.6667, 0.2328], ["N", 0.3333, 1.0, 0.2328], ["N", 0.1667, 0.1667, 0.2328], ["N", 0.3333, 0.5, 0.2328], ["N", 0.5, 0.8333, 0.2328], ["N", 0.5, 0.3333, 0.2328], ["N", 0.6667, 0.6667, 0.2328], ["N", 0.8333, 1.0, 0.2328], ["N", 0.6667, 0.1667, 0.2328], ["N", 0.8333, 0.5, 0.2328], ["N", 0.0, 0.8333, 0.2328], ["N", 1.0, 0.3333, 0.2328], ["H", 0.3333, 1.0, 0.2544], ["H", 0.1667, 0.1667, 0.2544], ["H", 0.3333, 0.5, 0.2544], ["H", 0.5, 0.8333, 0.2544], ["H", 0.6667, 0.6667, 0.2544], ["H", 0.6667, 0.1667, 0.2544], ["H", 0.8333, 0.5, 0.2544], ["H", 0.0, 0.8333, 0.2544], ["H", 1.0, 0.3333, 0.2544], ["O", 0.4542, 0.1845, 0.877], ["O", 0.7453, 0.4499, 0.7917], ["O", 0.2745, 0.7952, 0.8747], ["Ti", 0.3555, 0.0048, 0.8702], ["Nb", 0.494, 0.8032, 0.9438], ["Ti", 0.6644, 0.6871, 0.8751], ["O", 0.9916, 0.1971, 0.7455], ["O", 0.7242, 0.2172, 0.7271], ["Ti", 0.3983, 0.6885, 0.7313], ["O", 0.66, 0.0068, 0.6708], ["N", 0.553, 0.6483, 0.7347], ["O", 0.2903, 0.9009, 0.7796], ["Nb", 0.4594, 0.0457, 0.766], ["Nb", 0.9205, 0.4525, 0.8004], ["N", 0.8694, 0.2809, 0.7837], ["O", 0.8755, 0.4359, 0.8382], ["O", 0.8416, 0.65, 0.6293], ["Ti", 0.5074, 0.465, 0.7465], ["O", 0.9995, 0.6507, 0.6744], ["O", 0.6965, 0.6996, 0.9147], ["O", 0.9068, 0.4948, 0.7222], ["O", 0.1492, 0.6467, 0.9214], ["O", 0.8688, 0.995, 0.9163], ["N", 0.1513, 0.7918, 0.7225], ["Ti", 0.8172, 0.5321, 0.863], ["O", 0.7055, 0.4748, 0.6781], ["O", 0.239, 0.995, 0.8419], ["Nb", 0.1384, 0.4938, 0.9405], ["Nb", 0.6649, 0.164, 0.6536], ["Nb", 0.7361, 0.7999, 0.7201], ["O", 0.6793, 0.8615, 0.6321], ["O", 0.502, 0.0379, 0.6279], ["O", 0.6284, 0.4067, 0.8434], ["Ti", 0.652, 0.4946, 0.9374], ["N", 0.3388, 0.643, 0.9595], ["O", 0.2557, 0.9652, 0.9065], ["Ti", 0.1913, 0.7245, 0.7599], ["Ti", 0.05, 0.9001, 0.7124], ["Ti", 0.8579, 0.5321, 0.6512], ["N", 0.2324, 0.0078, 0.6859], ["O", 0.4587, 0.3672, 0.9167], ["O", 0.6707, 0.3755, 0.9592], ["Ti", 0.1663, 0.9858, 0.9386], ["O", 0.3859, 0.889, 0.6736], ["Nb", 0.9966, 0.1666, 0.9339], ["O", 0.6676, 0.795, 0.6817], ["O", 0.6366, 0.8262, 0.8621], ["O", 0.1412, 0.1022, 0.789], ["O", 0.1789, 0.8708, 0.9629], ["O", 0.1785, 0.2213, 0.6848], ["N", 0.3164, 0.1761, 0.6347], ["O", 0.326, 0.1583, 0.9627], ["O", 0.8112, 0.1908, 0.6271], ["Ti", 0.3279, 0.012, 0.6497], ["O", 0.501, 0.5306, 0.8711], ["O", 0.882, 0.7742, 0.7323], ["O", 0.4696, 0.7836, 0.905], ["Ti", 0.8292, 0.9641, 0.6605], ["O", 0.4871, 0.4713, 0.9623], ["O", 0.3832, 0.6639, 0.8341], ["O", 0.8165, 0.323, 0.6735], ["O", 0.3904, 0.7023, 0.6319], ["O", 0.5082, 0.4791, 0.633], ["Ti", 0.1527, 0.2263, 0.7613], ["O", 0.0907, 0.4601, 0.6812], ["Ti", 0.1247, 0.7604, 0.899], ["Ti", 0.8459, 0.8326, 0.9345], ["Ti", 0.5757, 0.3821, 0.8061], ["Nb", 0.5016, 0.8009, 0.6622], ["O", 0.0286, 0.6237, 0.7754], ["O", 0.4952, 0.9766, 0.8523], ["O", 0.6308, 0.414, 0.7351], ["O", 0.5176, 0.4829, 0.7842], ["O", 0.0026, 0.834, 0.9191], ["O", 0.427, 0.8658, 0.7334], ["Ti", 0.0683, 0.5912, 0.7031], ["Ti", 0.989, 0.3348, 0.6556], ["O", 0.1184, 0.5165, 0.813], ["O", 0.1738, 0.1627, 0.9236], ["O", 0.3244, 0.3129, 0.7398], ["O", 0.666, 0.8274, 0.9608], ["O", 0.2001, 0.8743, 0.6297], ["Ti", 0.297, 0.1912, 0.7064], ["O", 0.2203, 0.3779, 0.7836], ["O", 0.8819, 0.1654, 0.9628], ["O", 0.5242, 0.1834, 0.6723], ["O", 0.754, 0.9536, 0.7373], ["O", 0.6189, 0.0377, 0.7735], ["O", 0.9856, 0.0069, 0.6324], ["O", 0.9207, 0.9151, 0.6877], ["O", 0.3607, 0.2928, 0.8281], ["Ti", 0.1459, 0.1695, 0.649], ["O", 0.3311, 0.6718, 0.7736], ["O", 0.4101, 0.0967, 0.7304], ["O", 0.9756, 0.4737, 0.6305], ["O", 0.0006, 0.9862, 0.9611], ["O", 0.7978, 0.6612, 0.9596], ["Nb", 0.2878, 0.126, 0.8124], ["O", 0.6677, 0.3418, 0.6306], ["Ti", 0.2798, 0.5461, 0.803], ["Ti", 0.3269, 0.9292, 0.7074], ["Nb", 0.4528, 0.7981, 0.8623], ["O", 0.4058, 0.6791, 0.6915], ["O", 0.1312, 0.3145, 0.6311], ["Ti", 0.7348, 0.3794, 0.7104], ["O", 0.9371, 0.1523, 0.6682], ["O", 0.0014, 0.4696, 0.9648], ["O", 0.493, 0.9559, 0.9601], ["O", 0.9933, 0.6477, 0.8762], ["O", 0.7939, 0.6802, 0.8532], ["O", 0.1323, 0.0579, 0.732], ["O", 0.2024, 0.5948, 0.7303], ["Nb", 0.8033, 0.1538, 0.7537], ["Ti", 0.3299, 0.3052, 0.9441], ["N", 0.7042, 0.4698, 0.8969], ["Ti", 0.5292, 0.3772, 0.8786], ["Ti", 0.5284, 0.3652, 0.6568], ["O", 0.4412, 0.3491, 0.6905], ["N", 0.4662, 0.1854, 0.7915], ["O", 0.1834, 0.3383, 0.9621], ["N", 0.0528, 0.3395, 0.9158]]}, "definitions": "The barrier for holes is the channel's valence edge less the insulator's, and that for electrons is the insulator's conduction edge less the channel's. By our own rule, the glass's valence edge passes over one filled level for every 20 anions, which in oxides usually puts it 0.2 to 0.7 eV under the highest, and with nitrogen can put it further. Its conduction edge passes over up to as many empty levels that are spread over fewer than ten atoms.", "run_times": ["r²SCAN and HSE06 on the channel's crystal (4 atoms): 11 s on 16 vCPUs (Intel Xeon).", "melt, quench and vibrations of the glass with PET-MAD, 6 runs (101 atoms): 1,855 to 2,249 s each on 4 vCPUs (AMD EPYC).", "r²SCAN relaxation of the glass in the DFT code, 6 runs (101 atoms): 320 to 1,122 s each on 16 vCPUs (Intel Xeon).", "levels of the glass in the DFT code, once with HSE06 and twice with dielectric-dependent PBE0, 6 runs (101 atoms): 328 to 439 s each on 16 vCPUs (Intel Xeon).", "melt and quench of the insulator on the channel with PET-MAD, 10 runs (289 atoms): 892 to 1,860 s each on 16 vCPUs (AMD EPYC, Intel Xeon).", "r²SCAN relaxation of the stack in the DFT code, 10 runs (379 atoms): 463 to 1,381 s each on 16 vCPUs (Intel Xeon)."]}